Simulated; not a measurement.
{"formula": "Sr2GaIrO6", "space_group": "P2_1/c", "property": "electric field gradients and quadrupole couplings", "method": {"name": "r²SCAN", "program": "dft", "known_error": "These runs use the DFT code's usual PAW data, as the ground state did."}, "notes": ["The gradients are for atoms at rest. Vzz is the tensor's principal value of largest size. A coupling is the size of eQVzz/h, for the isotope's tabulated quadrupole moment Q (Stone, IAEA, INDC(NDS)-0833, 2021). A site's number counts its element's sites in the structure's order.", "Spin–orbit coupling is left out, which can move the gradients at and beside Ir. In our tests it moved some heavy elements' by next to nothing, and Bi's in Bi₂Se₃ by over half.", "The gradient at Ir depends on how its open d shell is filled, which spin–orbit coupling, left out here, can change. In our tests on four salts of Fe with nearly degenerate d orbitals, the splittings were mostly 1.6 to 3 times too large.", "The remaining notes are on the crystal's structure and ground state.", "The crystal's structure is within 0.1 Å of space group C2/m.", "The magnetic orders were compared without spin–orbit coupling, which is strong on Ir, and can change which is lowest.", "r²SCAN can choose the wrong magnetic order, or give one to a crystal that really has none."], "caution": "Some of these results are doubtful; see the notes after them.", "values": {"sites": {"Sr": {"Vzz_1e21_V_per_m2": 3.17, "asymmetry": 0.95, "isotope": "87Sr", "quadrupole_coupling_size_MHz": 23.4, "highest_NQR_line_MHz": 3.59}, "Ga": {"Vzz_1e21_V_per_m2": 3.87, "asymmetry": 0.2, "isotope": "69Ga", "quadrupole_coupling_size_MHz": 16.0, "highest_NQR_line_MHz": 8.05}, "Ir": {"Vzz_1e21_V_per_m2": 21.6, "asymmetry": 0.27, "Vzz_axis": "towards a neighbouring O", "isotope": "191Ir", "quadrupole_coupling_size_MHz": 426, "highest_NQR_line_MHz": 216}, "O1": {"Vzz_1e21_V_per_m2": 12.1, "asymmetry": 0.25, "isotope": "17O", "quadrupole_coupling_size_MHz": 7.48, "highest_NQR_line_MHz": 2.22}, "O2": {"Vzz_1e21_V_per_m2": 9.34, "asymmetry": 0.07, "isotope": "17O", "quadrupole_coupling_size_MHz": 5.78, "highest_NQR_line_MHz": 1.73}, "O3": {"Vzz_1e21_V_per_m2": 11.9, "asymmetry": 0.32, "isotope": "17O", "quadrupole_coupling_size_MHz": 7.34, "highest_NQR_line_MHz": 2.16}}}, "structure": {"cell": {"a": 5.562, "b": 5.5, "c": 9.588, "beta": 125.4}, "sites": [["Sr", "4e", 0.2511, -0.0002, 0.7498], ["Ga", "2a", 0, 0, 0], ["Ir", "2d", 0.5, 0, 0.5], ["O", "4e", 0.1963, 0.002, 0.2475], ["O", "4e", 0.2799, 0.7455, 0.0241], ["O", "4e", 0.278, 0.247, 0.0297]], "relaxed_in": "r²SCAN", "starting_structure": "a calculated one from the Alexandria database"}, "ground_state": {"method": "r²SCAN", "program": "dft", "energy_above_hull_meV_per_atom": 16, "magnetic_order": "antiferromagnetic"}, "notes_on_the_results": {"notes": ["By Löwdin's projections in the DFT code, Ir's d orbitals hold 6.78 electrons, and dxy + dx²−y² − (dxz + dyz)/2 − dz² is +0.44, with z along the axis of Vzz. These counts move charge from anions to cations, so they compare only between sites with like neighbours, and to about 0.03 electron. A positive imbalance makes Vzz more positive, but uneven p orbitals, which aren't counted, often outweigh it.", "The gradient at Ir is less sure than the known error says.", "The gradients are those of the magnetic state, whose order, uneven filling of the orbitals or slight distortion can give a site a gradient or an asymmetry that the structure's symmetry forbids. Where it makes a site's atoms differ, the largest is given. Vzz runs from +20.6 to +21.6 at Ir and from +3.52 to +3.87 at Ga. An NQR line leaves out the hyperfine field of that order, which would split it.", "Where the asymmetry is near 1, Vzz's sign and axis say little.", "The remaining notes are on the crystal's structure and ground state.", "In its magnetic order, a distortion strains the crystal by up to 0.2% and shifts atoms by up to 0.04 Å, which is averaged out in the structure that is given.", "Without a U, the gap in r²SCAN of a compound with moments on an open d shell can be several times too narrow.", "By the formula's charges, its Ir has four 5d electrons, and in an octahedron spin–orbit coupling usually leaves such an ion with no moment (J = 0). So the real crystal may well have no moments on Ir, and no order of them. In our tests K₂OsBr₆ and Ba₂YIrO₆ kept their moments even with the coupling, though both are really non-magnetic (Warzanowski et al., doi:10.1103/PhysRevB.108.125120, 2023; and Hammerath et al., arXiv:1707.06027, 2017).", "We don't give the band gap with spin–orbit coupling, which is in doubt."]}, "run_times": {"this_property": ["r²SCAN single point with electric field gradients (40 atoms, 90 k-points, spin-polarised): 44 s on 16 vCPUs (Intel Xeon).", "r²SCAN single point (40 atoms, 90 k-points, spin-polarised): 90 s on 16 vCPUs (AMD EPYC).", "Together these used 36 vCPU-minutes."]}}